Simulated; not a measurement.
{"formula": "NaSmSe2", "space_group": "R-3m", "property": "point defect", "of": {"defect": "interstitial Na"}, "method": {"name": "HSE06 supercell at one k-point, with the atoms held where r²SCAN+rVV10 left them after a search in PBEsol, and corrected for its size", "program": "VASP 6.6.1, with our DFT code for the band gap and the permittivities, and pydefect 0.10.1 for the correction"}, "notes": ["Charges from +1 to −1 were calculated, in a supercell of 48 atoms whose images lie 11.1 Å apart. There, at one mean-value k-point, away from Γ, VASP relaxed six defect structures with PBEsol, and then, with r²SCAN+rVV10, the best at each charge that the defect held. A relaxation stops, often at its first step in the second functional, once it is predicted to gain under 4 meV more in the first or 8 meV in the second, and that gain is counted. One that runs out of steps may have up to 50 meV left. The size correction (after Kumagai and Oba) uses a static permittivity of 9.2 to 16.2 by axis.", "Only its likeliest places were calculated, so a lower one may have been missed. Only the nearest neighbours are listed, so longer bonds may be left out.", "The remaining notes are on the crystal's structure and ground state.", "Sm is calculated as trivalent, with its 4f electrons held in the core, so their moment and levels are left out. Its PAW file is pslibrary's, regenerated with an added f projector that was set by agreement with VASP.", "Sm's empty 4f level may really lie below the conduction band, and narrow the gap.", "The gap in r²SCAN+rVV10 is usually too narrow, unless a real 4f level lies inside it."], "caution": "Some of these results are doubtful; see the notes after them.", "structure": {"cell": {"a": 4.191, "c": 20.617}, "sites": [["Na", "3a", 0, 0, 0], ["Sm", "3b", 0, 0, 0.5], ["Se", "6c", 0, 0, 0.2458]], "relaxed_in": "r²SCAN+rVV10", "starting_structure": "a calculated one from the Materials Project"}, "values": {"host_band_gap_eV": 2.54, "stable_charges": [1, 0], "transition_levels": [{"charges": "+1/0", "above_valence_band_eV": 2.5, "below_conduction_band_eV": 0.04, "kind": "shallow donor"}]}, "ground_state": {"method": "r²SCAN+rVV10", "program": "our DFT code", "energy_above_hull_meV_per_atom": 0, "magnetic_order_without_4f_moments": "none"}, "notes_on_the_results": {"notes": ["VASP then ran HSE06 on two of the defect's structures and on the perfect cell, with the atoms held. Those are the states that were stable in r²SCAN or might become so, and the hybrid hasn't tested any other charge. The valence-band top is the perfect cell's highest level, moved by r²SCAN's step from its k-point to the true top, and the gap of 2.5 eV is HSE06's by our DFT code. The 4f electrons of Sm are held in the core, so any band edge, level or trapping that they would bring is left out.", "As the Fermi level rises through the gap, the defect's charge goes from +1 to 0. (+1/0) is shallow: no deeper state of its electron was found, and a hydrogen-like model with a calculated band mass of 0.47 free-electron masses binds it by roughly 0.036 eV. No negative state was found to be stable in the gap.", "Counting from the valence-band top, the study from r²SCAN+rVV10's energies, in the same gap, has (+1/0) shallow, about 0.036 eV from the conduction-band bottom by a hydrogen-like model.", "At a charge of +1, it has 4 Se at 2.55 to 2.72 Å and 3 Na at 2.91 Å.", "In HSE06 some of the charge is in a band at a charge of 0, so that state is left out.", "These further numbers aren't settled. A state at a charge of 0 isn't counted, since some of the charge is in a band. If it is counted, then by HSE06's own states, at +1 and 0, (+1/0) lies 0.02 eV inside the conduction band. The energy of so spread an electron depends on the cell. At its one k-point, the perfect crystal's lowest empty level lies 0.26 eV above the conduction-band bottom, and the electron gains up to 0.10 eV by exchange with itself.", "A shallow level's depth isn't the hybrid's own, since the model takes its mass and permittivity from the study in r²SCAN. HSE06 often makes so wide a gap too narrow, by a few tenths of an eV or, in the widest, by over 2 eV, so levels may lie further from one edge or both than is given, and one just inside the true gap may be missed.", "The remaining notes are on the crystal's structure and ground state.", "An estimate puts this formula's other structure higher. It rests on a stored DFT result in VASP's r²SCAN+rVV10, shifted by a fit to the scale of our DFT code's r²SCAN+rVV10. Only the shift depends on a structure that a learned potential relaxed."], "on_the_method": {"known_error": "This sort of defect wasn't checked systematically, but donors' levels deeper than 0.1 eV were 0.3 eV from measured ones on average, and anion vacancies' 0.5 eV."}}, "run_times": {"this_property": ["Our DFT code, r²SCAN single point, 2 runs (4 atoms): 6 s (108 k-points) and 8 s (392 k-points) on 4 vCPUs (AMD EPYC).", "Our DFT code, r²SCAN single point with band energies, 3 runs (4 atoms): from 5 s (196 k-points, bands at 4 k-points) to 9 s (108 k-points, bands at 68 k-points) on 4 vCPUs (AMD EPYC), summing to 20 s.", "Our DFT code, HSE06 single point with band energies (4 atoms, 108 k-points, bands at 1 k-point): 18 s on 16 vCPUs (AMD EPYC).", "Our DFT code, r²SCAN DFPT Γ-point phonons, permittivity and Born charges with their ground state (4 atoms, 196 k-points, 256-point k-mesh for the field's response in a reduced basis, 1,944-point k-mesh for the sum of the electric susceptibility): 4.8 min on 4 vCPUs (AMD EPYC).", "pydefect, finite-size charge corrections, 7 runs: 2 to 3 s each on 4 vCPUs, summing to 16 s.", "Its runs, timed or not, include those on the perfect crystal, and the semilocal search for the defect's structures."]}}